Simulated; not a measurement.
{"material": "amorphous Al₀.₅B₀.₅O₀.₆N₀.₆ on Si", "family": "amorphous insulators on silicon, germanium and other cubic channels", "design": {"channel": "Si", "host": "B", "guest": "Al", "share": 0.5, "nitrogen": 0.5}, "what": "one periodic stack of amorphous Al₀.₅B₀.₅O₀.₆N₀.₆ and Si(001), with two interfaces", "formula": "Al36B36N50O49Si88", "method": "A stack is periodic, with two abrupt interfaces on Si(001), and has no native oxide, interlayer, hydrogen or fixed charge. The insulator has just enough extra anions to take the electrons of the faces' cut bonds. The insulator was melted and quenched between the faces by the learned potential PET-MAD, with every mass set to 25 u, under restraints that keep the channel whole, its back bonds free of anions, the anions apart and the film unpolarised. Then r²SCAN relaxed it for up to about eight steps at one k-point, with the channel's inner planes held, and lined up the two sides by the potentials at their atoms. The insulator's edges are medians over 6 cells of the glass alone, which PET-MAD quenched and r²SCAN relaxed. They are from PBE0 with 1/ε∞ of exact exchange, in one snapshot of PET-MAD's zero-point and 300 K vibrations. The channel's edges are HSE06's at r²SCAN's lattice, with the valence edge raised as spin–orbit coupling raises r²SCAN's. The code is our DFT code, but for the channel's lattice and spin–orbit shift and the glass's ε∞, which are VASP's.", "check_against_measurements": {"summary": "This method failed its check, against internal photoemission from one group on 12 channels and photoemission from seven groups on silicon. Between channels, a change in the insulator's conduction edge over the channel's valence edge was 0.68 eV off (root mean square), where 0.5 was allowed and predicting no change gives 0.70. A change of insulator was 0.69 eV off for electrons, against 0.64, and 0.87 for holes, against 0.92. Without silica, both were about twice as far off as predicting no change. Against internal photoemission, the conduction edges of insulators other than silica lay 0.5 eV too low on silicon, on average, and 0.5 eV too high on germanium. Barriers for holes were 0.7 eV too high on average, and Al₂O₃'s and HfO₂'s on silicon 0.9 to 2.3 eV too high. Nine of the alloy channels weren't compared, SiGe among them. The channel's gap, which the barrier for electrons subtracts, is unchecked, as are the density, the permittivity and the bonds.", "properties": {}}, "caveats": ["The potential feels no long-range field, and it sets where the ions near the interface end up, and so the interface's dipole. Melting eight pairs again in r²SCAN moved their mean barriers by up to 0.7 eV, and the standard errors leave that out.", "A stack has a gap if r²SCAN gives it over 0.3 eV at its one k-point. The others are averaged in, and the mean is unsound if they are the majority.", "By our own rule, a cell is partly crystallised if its cations' strongest Bragg peak is over half a perfect crystal's. Glassy ones have 0.15 to 0.4 of it, and some lie between.", "The hybrid's gaps of these glasses can miss those of real films by about 2 eV either way. Silica's is 9.9 eV against a measured 8.9 (Afanas'ev and Stesmans, 2000)."], "against_photoemission": "This very pair wasn't compared. In the check's Al₂O₃ on Si, the insulator's conduction edge over the channel's valence edge is 1.37 eV below the median of 4 series of measurements (whose values span 0.6 eV), and the barrier for holes is 1.87 eV above the median of 6 series of measurements (whose values span 1.0 eV). In the check's AlN on Si, the insulator's conduction edge over the channel's valence edge is 1.70 eV below one group's measured value, and the barrier for holes is 0.53 eV below what follows from that group's gap of the insulator. In the check's Al₂Hf₂O₇ on Si, the insulator's conduction edge over the channel's valence edge is 0.76 eV below one group's measured value, and the barrier for holes is 1.77 eV above one group's measured value. In the check's AlLaO₃ on Si, the insulator's conduction edge over the channel's valence edge is within 0.1 eV of one group's measured value, and the barrier for holes is 0.36 eV above what follows from that group's gap of the insulator. Nitrogen moves the valence edge, and this design may miss by another amount.", "this_stack": {"electron_barrier_ev": 1.195, "hole_barrier_ev": 3.5, "r2scan_gap_at_one_k_point_ev": 0.693}, "mean_of_all_stacks": {"electron_barrier_ev": 1.905, "hole_barrier_ev": 2.786, "percent_with_a_gap": 80.0}, "partly_crystallised": false, "strongest_bragg_peak_of_the_cations": 0.153, "mean_atom_of_the_channel_faces": {"bonds_to_insulator_anions": 1.938, "bonds_to_insulator_cations": 0.25, "bonds_along_the_face": 0.0, "share_with_under_four_bonds": 0.062}, "largest_force_left_ev_angstrom": 0.099, "quench_ps": 13.8, "structure_from_learned_potential": {"lattice_angstrom": [[10.88, 0.0, 0.0], [0.0, 10.88, 0.0], [0.0, 0.0, 32.182]], "sites_fractional": [["Si", 0.9772, 0.9607, 0.4079], ["Si", 0.2806, 0.2516, 0.4283], ["Si", 0.9779, 0.4616, 0.4226], ["Si", 0.2935, 0.7744, 0.4211], ["Si", 0.4892, 0.98, 0.4267], ["Si", 0.7621, 0.263, 0.4205], ["Si", 0.4809, 0.4671, 0.4272], ["Si", 0.7882, 0.7665, 0.4246], ["Si", 0.1364, 0.3637, 0.3852], ["Si", 0.3869, 0.1209, 0.3822], ["Si", 0.1411, 0.8669, 0.3776], ["Si", 0.3871, 0.6188, 0.3821], ["Si", 0.6185, 0.3712, 0.3805], ["Si", 0.87, 0.1194, 0.3787], ["Si", 0.6284, 0.8661, 0.3845], ["Si", 0.8845, 0.6212, 0.3817], ["Si", 0.0036, 0.2484, 0.3394], ["Si", 0.2553, 0.0055, 0.3381], ["Si", 0.0018, 0.748, 0.3378], ["Si", 0.2502, 0.4998, 0.3407], ["Si", 0.4991, 0.2485, 0.3375], ["Si", 0.7429, 0.993, 0.3385], ["Si", 0.5052, 0.7468, 0.3389], ["Si", 0.7487, 0.5011, 0.3396], ["Si", 0.125, 0.125, 0.2958], ["Si", 0.375, 0.375, 0.2958], ["Si", 0.125, 0.625, 0.2958], ["Si", 0.375, 0.875, 0.2958], ["Si", 0.625, 0.125, 0.2958], ["Si", 0.875, 0.375, 0.2958], ["Si", 0.625, 0.625, 0.2958], ["Si", 0.875, 0.875, 0.2958], ["Si", 0.0, 0.0, 0.2535], ["Si", 0.25, 0.25, 0.2535], ["Si", 0.0, 0.5, 0.2535], ["Si", 0.25, 0.75, 0.2535], ["Si", 0.5, 0.0, 0.2535], ["Si", 0.75, 0.25, 0.2535], ["Si", 0.5, 0.5, 0.2535], ["Si", 0.75, 0.75, 0.2535], ["Si", 0.125, 0.375, 0.2113], ["Si", 0.375, 0.125, 0.2113], ["Si", 0.125, 0.875, 0.2113], ["Si", 0.375, 0.625, 0.2113], ["Si", 0.625, 0.375, 0.2113], ["Si", 0.875, 0.125, 0.2113], ["Si", 0.625, 0.875, 0.2113], ["Si", 0.875, 0.625, 0.2113], ["Si", 0.0, 0.25, 0.169], ["Si", 0.25, 0.0, 0.169], ["Si", 0.0, 0.75, 0.169], ["Si", 0.25, 0.5, 0.169], ["Si", 0.5, 0.25, 0.169], ["Si", 0.75, 0.0, 0.169], ["Si", 0.5, 0.75, 0.169], ["Si", 0.75, 0.5, 0.169], ["Si", 0.125, 0.125, 0.1268], ["Si", 0.375, 0.375, 0.1268], ["Si", 0.125, 0.625, 0.1268], ["Si", 0.375, 0.875, 0.1268], ["Si", 0.625, 0.125, 0.1268], ["Si", 0.875, 0.375, 0.1268], ["Si", 0.625, 0.625, 0.1268], ["Si", 0.875, 0.875, 0.1268], ["Si", 0.9922, 0.0056, 0.0875], ["Si", 0.2507, 0.2549, 0.0846], ["Si", 0.9951, 0.5044, 0.0865], ["Si", 0.2477, 0.7569, 0.0835], ["Si", 0.4909, 0.0031, 0.0851], ["Si", 0.7463, 0.2556, 0.0841], ["Si", 0.4981, 0.5022, 0.0807], ["Si", 0.7396, 0.7539, 0.0836], ["Si", 0.1266, 0.3881, 0.0455], ["Si", 0.3655, 0.124, 0.0413], ["Si", 0.1229, 0.8986, 0.0453], ["Si", 0.3643, 0.6289, 0.0391], ["Si", 0.6331, 0.3811, 0.0368], ["Si", 0.8673, 0.1218, 0.0445], ["Si", 0.606, 0.8763, 0.0421], ["Si", 0.8651, 0.6231, 0.0439], ["Si", 0.0047, 0.2504, 0.0103], ["Si", 0.2012, 0.0462, 0.9962], ["Si", 0.0004, 0.7575, 0.0129], ["Si", 0.2044, 0.5424, 0.9976], ["Si", 0.5184, 0.2259, 0.0034], ["Si", 0.7177, 0.0179, 0.0024], ["Si", 0.488, 0.7483, 0.9956], ["Si", 0.8016, 0.4691, 0.9936], ["O", 0.6929, 0.0654, 0.872], ["N", 0.1182, 0.9691, 0.8022], ["N", 0.2395, 0.9644, 0.9521], ["Al", 0.6283, 0.6564, 0.5962], ["B", 0.0794, 0.3113, 0.7821], ["N", 0.5818, 0.9382, 0.531], ["O", 0.1836, 0.4732, 0.8597], ["B", 0.2498, 0.4122, 0.5136], ["O", 0.7557, 0.7612, 0.9199], ["O", 0.8839, 0.8285, 0.5323], ["Al", 0.7335, 0.1532, 0.8219], ["Al", 0.8851, 0.3391, 0.9307], ["Al", 0.8516, 0.7266, 0.8181], ["O", 0.6347, 0.2931, 0.8312], ["Al", 0.3834, 0.8008, 0.6203], ["Al", 0.264, 0.2236, 0.7869], ["N", 0.0257, 0.6365, 0.9085], ["N", 0.041, 0.6642, 0.4788], ["Al", 0.3864, 0.859, 0.8577], ["O", 0.5419, 0.3187, 0.5727], ["O", 0.7521, 0.687, 0.4653], ["Al", 0.4739, 0.1336, 0.6598], ["N", 0.4202, 0.8019, 0.9501], ["N", 0.2745, 0.0758, 0.7544], ["Al", 0.8415, 0.2752, 0.5915], ["O", 0.2349, 0.492, 0.951], ["N", 0.0347, 0.3457, 0.9046], ["N", 0.337, 0.4069, 0.6151], ["N", 0.1592, 0.298, 0.7453], ["N", 0.2466, 0.8527, 0.893], ["N", 0.8495, 0.2641, 0.5366], ["N", 0.0129, 0.8632, 0.7368], ["O", 0.1167, 0.9148, 0.5038], ["O", 0.924, 0.6299, 0.7807], ["B", 0.9689, 0.1534, 0.66], ["Al", 0.4796, 0.2647, 0.8548], ["B", 0.4211, 0.8082, 0.7895], ["Al", 0.9624, 0.9501, 0.689], ["B", 0.7272, 0.9413, 0.7797], ["N", 0.8628, 0.1837, 0.6403], ["N", 0.4524, 0.7312, 0.8243], ["B", 0.5074, 0.6205, 0.8385], ["B", 0.3898, 0.312, 0.9291], ["N", 0.3549, 0.9115, 0.4412], ["Al", 0.8223, 0.688, 0.5506], ["O", 0.9732, 0.4519, 0.4758], ["O", 0.5661, 0.0257, 0.6307], ["O", 0.7578, 0.2892, 0.7262], ["B", 0.1126, 0.0097, 0.5344], ["B", 0.2458, 0.9875, 0.7886], ["O", 0.9619, 0.8105, 0.8462], ["O", 0.8731, 0.3604, 0.4137], ["O", 0.7906, 0.6184, 0.852], ["O", 0.5119, 0.0732, 0.7144], ["Al", 0.7475, 0.8082, 0.7153], ["Al", 0.2033, 0.1667, 0.708], ["B", 0.2228, 0.5577, 0.8292], ["N", 0.763, 0.8255, 0.7764], ["B", 0.4133, 0.5279, 0.6145], ["N", 0.7768, 0.9744, 0.6945], ["O", 0.3761, 0.8519, 0.5331], ["N", 0.0396, 0.5818, 0.6272], ["Al", 0.1359, 0.2065, 0.9236], ["Al", 0.6012, 0.9382, 0.5861], ["B", 0.305, 0.0446, 0.5812], ["O", 0.4817, 0.1119, 0.8714], ["O", 0.1812, 0.6723, 0.8306], ["O", 0.7631, 0.9764, 0.5953], ["O", 0.6178, 0.1218, 0.9858], ["O", 0.793, 0.6919, 0.6059], ["N", 0.2061, 0.5148, 0.5017], ["O", 0.2286, 0.1776, 0.4708], ["N", 0.7574, 0.0684, 0.5114], ["B", 0.0075, 0.5314, 0.7745], ["B", 0.5041, 0.4953, 0.8948], ["O", 0.7129, 0.3579, 0.6137], ["N", 0.9398, 0.7884, 0.9628], ["Al", 0.7624, 0.318, 0.6673], ["O", 0.5361, 0.9039, 0.8839], ["O", 0.5784, 0.0392, 0.463], ["N", 0.33, 0.2308, 0.6738], ["O", 0.2857, 0.2636, 0.9146], ["B", 0.827, 0.5469, 0.6881], ["B", 0.9621, 0.4754, 0.6285], ["O", 0.8048, 0.4954, 0.9379], ["B", 0.4914, 0.8497, 0.5165], ["N", 0.1054, 0.1648, 0.9793], ["N", 0.8993, 0.8726, 0.4419], ["Al", 0.8419, 0.6253, 0.902], ["Al", 0.0447, 0.0864, 0.8408], ["O", 0.0065, 0.0371, 0.553], ["Al", 0.0612, 0.3583, 0.8479], ["N", 0.391, 0.3038, 0.809], ["Al", 0.9335, 0.404, 0.5336], ["O", 0.4389, 0.2907, 0.967], ["B", 0.6397, 0.0153, 0.5007], ["N", 0.0086, 0.4156, 0.7963], ["O", 0.3793, 0.3607, 0.4409], ["Al", 0.9854, 0.8184, 0.4879], ["B", 0.569, 0.0267, 0.8784], ["B", 0.3113, 0.861, 0.9373], ["N", 0.2322, 0.0731, 0.5413], ["O", 0.9813, 0.8577, 0.6465], ["O", 0.5196, 0.7697, 0.4858], ["B", 0.0594, 0.9138, 0.7708], ["N", 0.4706, 0.3784, 0.8988], ["O", 0.8045, 0.2045, 0.9185], ["B", 0.4764, 0.7833, 0.7065], ["Al", 0.9302, 0.7105, 0.6388], ["B", 0.304, 0.3464, 0.6543], ["N", 0.2519, 0.7172, 0.4671], ["N", 0.9121, 0.5636, 0.5346], ["O", 0.411, 0.8202, 0.6742], ["B", 0.8083, 0.1354, 0.8845], ["B", 0.2498, 0.1823, 0.5138], ["N", 0.8776, 0.4524, 0.6636], ["N", 0.5974, 0.7159, 0.7033], ["N", 0.3572, 0.93, 0.8058], ["B", 0.0255, 0.6913, 0.9495], ["Al", 0.125, 0.4925, 0.9119], ["B", 0.7257, 0.4016, 0.7415], ["Al", 0.572, 0.7468, 0.9213], ["O", 0.2197, 0.4356, 0.6725], ["B", 0.1693, 0.6272, 0.482], ["N", 0.547, 0.5158, 0.612], ["Al", 0.9864, 0.697, 0.7323], ["O", 0.741, 0.255, 0.4699], ["N", 0.1194, 0.0664, 0.8912], ["O", 0.7692, 0.9393, 0.9619], ["N", 0.5205, 0.4946, 0.8172], ["O", 0.6439, 0.1949, 0.6708], ["N", 0.9046, 0.3508, 0.9864], ["N", 0.4451, 0.826, 0.7471], ["N", 0.7083, 0.5014, 0.7103], ["B", 0.7832, 0.1956, 0.5054], ["Al", 0.2025, 0.5448, 0.6262], ["Al", 0.2774, 0.8657, 0.4917], ["O", 0.3776, 0.1406, 0.596], ["Al", 0.3849, 0.2919, 0.576], ["O", 0.6654, 0.6467, 0.5424], ["B", 0.8216, 0.8323, 0.9485], ["O", 0.3029, 0.5135, 0.7994], ["B", 0.6358, 0.6031, 0.708], ["Al", 0.4221, 0.9919, 0.7497], ["N", 0.2858, 0.3009, 0.5304], ["B", 0.625, 0.4097, 0.8115], ["Al", 0.6749, 0.1074, 0.721], ["N", 0.097, 0.6561, 0.9857], ["B", 0.4019, 0.4343, 0.8073], ["O", 0.7113, 0.4299, 0.7818], ["B", 0.5976, 0.3977, 0.5983], ["B", 0.9696, 0.5703, 0.4962], ["O", 0.3057, 0.9377, 0.6035], ["O", 0.5434, 0.7928, 0.6024], ["N", 0.8589, 0.678, 0.6936], ["N", 0.5324, 0.6127, 0.8845], ["B", 0.1897, 0.9741, 0.9094], ["N", 0.1161, 0.2271, 0.8164], ["O", 0.5984, 0.6746, 0.9714], ["N", 0.6899, 0.0604, 0.7778], ["O", 0.9608, 0.3886, 0.5952], ["Al", 0.6145, 0.6458, 0.4896], ["Al", 0.7307, 0.0523, 0.6437], ["N", 0.8828, 0.1427, 0.8478], ["Al", 0.0974, 0.7554, 0.868], ["O", 0.5478, 0.5166, 0.4682], ["Al", 0.1706, 0.4464, 0.7225], ["Al", 0.853, 0.9839, 0.5487], ["N", 0.338, 0.6362, 0.6173], ["N", 0.0543, 0.1054, 0.6842], ["N", 0.0858, 0.5679, 0.7405]]}, "structure_after_r2scan": {"lattice_angstrom": [[10.88, 0.0, 0.0], [0.0, 10.88, 0.0], [0.0, 0.0, 32.182]], "sites_fractional": [["Si", 0.9781, 0.9626, 0.4065], ["Si", 0.2832, 0.2548, 0.4276], ["Si", 0.9794, 0.4609, 0.4214], ["Si", 0.2971, 0.7748, 0.4204], ["Si", 0.4937, 0.9817, 0.4254], ["Si", 0.7627, 0.2643, 0.4203], ["Si", 0.482, 0.4703, 0.4263], ["Si", 0.7921, 0.7638, 0.4239], ["Si", 0.1382, 0.3641, 0.385], ["Si", 0.3892, 0.1221, 0.3823], ["Si", 0.1457, 0.8701, 0.3779], ["Si", 0.388, 0.6197, 0.3813], ["Si", 0.619, 0.3719, 0.3807], ["Si", 0.8691, 0.1206, 0.3781], ["Si", 0.6315, 0.8645, 0.3846], ["Si", 0.8876, 0.621, 0.3807], ["Si", 0.0038, 0.2494, 0.3392], ["Si", 0.2576, 0.0074, 0.3376], ["Si", 0.0036, 0.7508, 0.3378], ["Si", 0.251, 0.5001, 0.3402], ["Si", 0.4996, 0.2498, 0.3373], ["Si", 0.7426, 0.9921, 0.3379], ["Si", 0.5065, 0.7477, 0.3385], ["Si", 0.7497, 0.5009, 0.3393], ["Si", 0.125, 0.125, 0.2958], ["Si", 0.375, 0.375, 0.2958], ["Si", 0.125, 0.625, 0.2958], ["Si", 0.375, 0.875, 0.2958], ["Si", 0.625, 0.125, 0.2958], ["Si", 0.875, 0.375, 0.2958], ["Si", 0.625, 0.625, 0.2958], ["Si", 0.875, 0.875, 0.2958], ["Si", 0.0, 0.0, 0.2535], ["Si", 0.25, 0.25, 0.2535], ["Si", 0.0, 0.5, 0.2535], ["Si", 0.25, 0.75, 0.2535], ["Si", 0.5, 0.0, 0.2535], ["Si", 0.75, 0.25, 0.2535], ["Si", 0.5, 0.5, 0.2535], ["Si", 0.75, 0.75, 0.2535], ["Si", 0.125, 0.375, 0.2113], ["Si", 0.375, 0.125, 0.2113], ["Si", 0.125, 0.875, 0.2113], ["Si", 0.375, 0.625, 0.2113], ["Si", 0.625, 0.375, 0.2113], ["Si", 0.875, 0.125, 0.2113], ["Si", 0.625, 0.875, 0.2113], ["Si", 0.875, 0.625, 0.2113], ["Si", 0.0, 0.25, 0.169], ["Si", 0.25, 0.0, 0.169], ["Si", 0.0, 0.75, 0.169], ["Si", 0.25, 0.5, 0.169], ["Si", 0.5, 0.25, 0.169], ["Si", 0.75, 0.0, 0.169], ["Si", 0.5, 0.75, 0.169], ["Si", 0.75, 0.5, 0.169], ["Si", 0.125, 0.125, 0.1268], ["Si", 0.375, 0.375, 0.1268], ["Si", 0.125, 0.625, 0.1268], ["Si", 0.375, 0.875, 0.1268], ["Si", 0.625, 0.125, 0.1268], ["Si", 0.875, 0.375, 0.1268], ["Si", 0.625, 0.625, 0.1268], ["Si", 0.875, 0.875, 0.1268], ["Si", 0.9929, 0.0041, 0.087], ["Si", 0.2515, 0.2548, 0.0841], ["Si", 0.997, 0.5029, 0.0859], ["Si", 0.2471, 0.7567, 0.0831], ["Si", 0.4916, 0.0022, 0.0846], ["Si", 0.7474, 0.2543, 0.0837], ["Si", 0.4987, 0.502, 0.0803], ["Si", 0.7405, 0.7522, 0.0833], ["Si", 0.1275, 0.3867, 0.0439], ["Si", 0.3665, 0.1237, 0.0402], ["Si", 0.1221, 0.897, 0.0436], ["Si", 0.3632, 0.6282, 0.038], ["Si", 0.6332, 0.3798, 0.036], ["Si", 0.8683, 0.1203, 0.0436], ["Si", 0.6071, 0.8743, 0.0413], ["Si", 0.8665, 0.6216, 0.043], ["Si", 0.0059, 0.2478, 0.0091], ["Si", 0.2036, 0.0445, 0.9951], ["Si", 0.0012, 0.7536, 0.0111], ["Si", 0.2061, 0.5398, 0.9958], ["Si", 0.5209, 0.2236, 0.0023], ["Si", 0.7188, 0.0158, 0.0018], ["Si", 0.4876, 0.748, 0.9947], ["Si", 0.804, 0.465, 0.9934], ["O", 0.6887, 0.0722, 0.8676], ["N", 0.1152, 0.9711, 0.801], ["N", 0.2411, 0.964, 0.9498], ["Al", 0.6354, 0.6651, 0.5955], ["B", 0.0791, 0.3134, 0.7798], ["N", 0.5806, 0.9527, 0.5298], ["O", 0.189, 0.4719, 0.8554], ["B", 0.2556, 0.4134, 0.5141], ["O", 0.7526, 0.7596, 0.9184], ["O", 0.8909, 0.8296, 0.5291], ["Al", 0.732, 0.1584, 0.817], ["Al", 0.8866, 0.3403, 0.9291], ["Al", 0.8482, 0.721, 0.816], ["O", 0.632, 0.2977, 0.8256], ["Al", 0.3898, 0.8071, 0.6163], ["Al", 0.2608, 0.2211, 0.7847], ["N", 0.0296, 0.636, 0.9053], ["N", 0.048, 0.6622, 0.4763], ["Al", 0.3861, 0.8619, 0.8552], ["O", 0.5388, 0.3262, 0.5755], ["O", 0.759, 0.6829, 0.4647], ["Al", 0.4803, 0.1438, 0.6594], ["N", 0.4223, 0.8019, 0.9476], ["N", 0.2696, 0.075, 0.7519], ["Al", 0.8397, 0.2837, 0.593], ["O", 0.2387, 0.4911, 0.9486], ["N", 0.0373, 0.3466, 0.9023], ["N", 0.3382, 0.4169, 0.6188], ["N", 0.1634, 0.3059, 0.7442], ["N", 0.2453, 0.8522, 0.8899], ["N", 0.8495, 0.2678, 0.5379], ["N", 0.0118, 0.8624, 0.7362], ["O", 0.129, 0.9114, 0.5029], ["O", 0.9136, 0.6251, 0.777], ["B", 0.9669, 0.1591, 0.661], ["Al", 0.4791, 0.2677, 0.8514], ["B", 0.4127, 0.8032, 0.7868], ["Al", 0.9686, 0.9512, 0.6886], ["B", 0.7229, 0.9394, 0.7785], ["N", 0.8593, 0.1864, 0.6415], ["N", 0.4452, 0.7301, 0.8222], ["B", 0.4997, 0.6203, 0.8366], ["B", 0.3927, 0.3083, 0.9269], ["N", 0.3616, 0.9097, 0.4411], ["Al", 0.8283, 0.6904, 0.5484], ["O", 0.9755, 0.4511, 0.4749], ["O", 0.5874, 0.0514, 0.6276], ["O", 0.7869, 0.3113, 0.7293], ["B", 0.1228, 0.0089, 0.5324], ["B", 0.2419, 0.9884, 0.7865], ["O", 0.9638, 0.8057, 0.841], ["O", 0.873, 0.3618, 0.4123], ["O", 0.7923, 0.6144, 0.8513], ["O", 0.5055, 0.0498, 0.7087], ["Al", 0.7494, 0.8068, 0.7137], ["Al", 0.2039, 0.1778, 0.7067], ["B", 0.2166, 0.5555, 0.8237], ["N", 0.7573, 0.8233, 0.7749], ["B", 0.4176, 0.5386, 0.614], ["N", 0.7795, 0.9707, 0.6924], ["O", 0.3862, 0.842, 0.5335], ["N", 0.0505, 0.5815, 0.6299], ["Al", 0.1382, 0.2056, 0.9224], ["Al", 0.6087, 0.9502, 0.5842], ["B", 0.3081, 0.0514, 0.581], ["O", 0.4772, 0.1148, 0.8661], ["O", 0.1805, 0.6706, 0.8258], ["O", 0.7745, 0.9715, 0.5923], ["O", 0.6198, 0.1197, 0.9842], ["O", 0.8019, 0.6949, 0.6043], ["N", 0.2089, 0.5143, 0.5019], ["O", 0.2331, 0.183, 0.4708], ["N", 0.7631, 0.0725, 0.5096], ["B", 0.003, 0.5307, 0.772], ["B", 0.5048, 0.4937, 0.8929], ["O", 0.7105, 0.3602, 0.6165], ["N", 0.9381, 0.7825, 0.9607], ["Al", 0.7612, 0.3245, 0.6714], ["O", 0.534, 0.9091, 0.879], ["O", 0.5838, 0.046, 0.4608], ["N", 0.3393, 0.2425, 0.6768], ["O", 0.2879, 0.2609, 0.9122], ["B", 0.829, 0.5503, 0.686], ["B", 0.9702, 0.4766, 0.6296], ["O", 0.807, 0.495, 0.9367], ["B", 0.5006, 0.8549, 0.5159], ["N", 0.1072, 0.1629, 0.9776], ["N", 0.9043, 0.8706, 0.4401], ["Al", 0.843, 0.6241, 0.9014], ["Al", 0.0421, 0.0885, 0.8396], ["O", 0.0148, 0.0383, 0.5494], ["Al", 0.0595, 0.3572, 0.8459], ["N", 0.3877, 0.3042, 0.8056], ["Al", 0.9374, 0.4057, 0.5336], ["O", 0.4441, 0.2857, 0.9642], ["B", 0.6434, 0.0233, 0.4986], ["N", 0.0079, 0.4164, 0.7947], ["O", 0.3806, 0.3643, 0.4405], ["Al", 0.9954, 0.8172, 0.4855], ["B", 0.5653, 0.0307, 0.8737], ["B", 0.3129, 0.8608, 0.935], ["N", 0.2397, 0.0759, 0.5408], ["O", 0.9881, 0.8601, 0.646], ["O", 0.5362, 0.7808, 0.4845], ["B", 0.0548, 0.912, 0.7709], ["N", 0.4721, 0.3766, 0.8964], ["O", 0.8037, 0.2089, 0.9144], ["B", 0.4719, 0.782, 0.7035], ["Al", 0.9376, 0.7122, 0.6376], ["B", 0.3218, 0.3647, 0.6608], ["N", 0.2623, 0.7122, 0.4664], ["N", 0.9206, 0.5661, 0.5337], ["O", 0.4121, 0.824, 0.6707], ["B", 0.8048, 0.1402, 0.8805], ["B", 0.2559, 0.1863, 0.5136], ["N", 0.8821, 0.4546, 0.6634], ["N", 0.5966, 0.7202, 0.7012], ["N", 0.3527, 0.9288, 0.8025], ["B", 0.0272, 0.6884, 0.9471], ["Al", 0.1304, 0.4921, 0.9092], ["B", 0.7361, 0.4164, 0.7417], ["Al", 0.5724, 0.7389, 0.9209], ["O", 0.2687, 0.4662, 0.6843], ["B", 0.1761, 0.6258, 0.481], ["N", 0.5512, 0.5261, 0.6121], ["Al", 0.9863, 0.6953, 0.7308], ["O", 0.7451, 0.2624, 0.4702], ["N", 0.1178, 0.0661, 0.8895], ["O", 0.7694, 0.9373, 0.9608], ["N", 0.5093, 0.4963, 0.8144], ["O", 0.6351, 0.2132, 0.681], ["N", 0.9057, 0.3474, 0.9846], ["N", 0.4283, 0.8143, 0.7438], ["N", 0.7071, 0.5056, 0.7073], ["B", 0.7864, 0.2007, 0.5053], ["Al", 0.2149, 0.5524, 0.6318], ["Al", 0.2888, 0.8592, 0.4916], ["O", 0.3763, 0.1476, 0.5985], ["Al", 0.3821, 0.2995, 0.5789], ["O", 0.6701, 0.651, 0.5417], ["B", 0.8202, 0.8298, 0.9473], ["O", 0.2901, 0.506, 0.7893], ["B", 0.6342, 0.6069, 0.7058], ["Al", 0.4094, 0.9811, 0.7449], ["N", 0.2906, 0.3029, 0.5316], ["B", 0.6198, 0.4175, 0.8083], ["Al", 0.664, 0.0889, 0.7178], ["N", 0.0982, 0.6535, 0.9833], ["B", 0.3966, 0.4322, 0.8026], ["O", 0.7056, 0.4529, 0.7807], ["B", 0.598, 0.4053, 0.6003], ["B", 0.9768, 0.5703, 0.4949], ["O", 0.3105, 0.9432, 0.6022], ["O", 0.554, 0.805, 0.6021], ["N", 0.86, 0.6811, 0.6915], ["N", 0.5301, 0.6115, 0.882], ["B", 0.1887, 0.9739, 0.9076], ["N", 0.1144, 0.2268, 0.814], ["O", 0.5946, 0.6683, 0.9704], ["N", 0.6847, 0.0583, 0.7747], ["O", 0.9649, 0.3915, 0.5957], ["Al", 0.6193, 0.6485, 0.4887], ["Al", 0.7502, 0.0438, 0.6405], ["N", 0.88, 0.1445, 0.8437], ["Al", 0.0984, 0.754, 0.8648], ["O", 0.5472, 0.5226, 0.4674], ["Al", 0.2066, 0.4658, 0.7345], ["Al", 0.8619, 0.9853, 0.5452], ["N", 0.3426, 0.6451, 0.6144], ["N", 0.0544, 0.1097, 0.684], ["N", 0.0844, 0.5681, 0.7396]]}, "definitions": "The barrier for holes is the channel's valence edge less the insulator's, and that for electrons is the insulator's conduction edge less the channel's. By our own rule, the glass's valence edge passes over one filled level for every 20 anions, which in oxides usually puts it 0.2 to 0.7 eV under the highest, and with nitrogen can put it further. Its conduction edge passes over up to as many empty levels that are spread over fewer than ten atoms.", "run_times": ["r²SCAN and HSE06 on the channel's crystal in our DFT code (8 atoms): 26 s on 16 vCPUs (Intel Xeon).", "melt, quench and vibrations of the glass with PET-MAD, 6 runs (141 atoms): 1,379 to 2,141 s each on 4 vCPUs (Intel Xeon).", "r²SCAN relaxation of the glass in our DFT code, 6 runs (141 atoms): 123 to 477 s each on 16 vCPUs (AMD EPYC, Intel Xeon).", "levels of the glass in our DFT code, once with HSE06 and twice with dielectric-dependent PBE0, 6 runs (141 atoms): 166 to 374 s each on 16 vCPUs (AMD EPYC, Intel Xeon).", "melt and quench of the insulator on the channel with PET-MAD, 10 runs (259 atoms): 639 to 1,161 s each on 16 vCPUs (AMD EPYC, Intel Xeon).", "r²SCAN relaxation of the stack in our DFT code, 10 runs (259 atoms): 107 to 294 s each on 16 vCPUs (AMD EPYC, Intel Xeon)."]}